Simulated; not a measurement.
{"formula": "Ce2NiGa10", "space_group": "I4/mmm", "property": "a calculation that gave no result", "of": {"calculation": "small strains"}, "method": {"name": "small strains, for the crystal as relaxed in r²SCAN", "program": "The DFT code for the ground state"}, "notes": ["The remaining notes are on the crystal's structure and ground state.", "r²SCAN leaves the 4f electron of trivalent Ce at the Fermi level, which can make an insulator a metal. A partly filled 4f shell has several states in r²SCAN, and a calculation can end in one that is up to 0.1 eV per atom above the lowest.", "r²SCAN can give a metal moments that are too large, or that the real one lacks, and can choose the wrong order."], "caution": "The crystal's structure or ground state is in some doubt; see the notes after the results.", "structure": {"cell": {"a": 4.317, "c": 25.992}, "sites": [["Ce", "4e", 0, 0, 0.1423], ["Ni", "2a", 0, 0, 0], ["Ga", "4d", 0, 0.5, 0.25], ["Ga", "4e", 0, 0, 0.3035], ["Ga", "4e", 0, 0, 0.3963], ["Ga", "8g", 0, 0.5, 0.0487]], "relaxed_in": "r²SCAN", "starting_structure": "a calculated one from the Materials Project"}, "ground_state": {"method": "r²SCAN", "program": "dft", "energy_above_hull_meV_per_atom": 0, "magnetic_order": "antiferromagnetic", "kind_of_order_is_decided_in_this_method": false}, "notes_on_the_results": {"notes": ["A strained cell's calculation didn't finish.", "The remaining notes are on the crystal's structure and ground state.", "The magnetic order is undecided, since the lowest states are too close to rank with confidence.", "A distortion to a lower symmetry strains the crystal by up to 0.5% and shifts atoms by up to 0.02 Å, which is averaged out in the structure that is given."]}, "run_times": {"this_calculation": ["r²SCAN relaxation in a fixed cell for the elastic constants, 6 runs (26 atoms, 726 k-points, spin-polarised): from 53 min (4 steps) to 7.6 h (6 steps) on 32 vCPUs (AMD EPYC), summing to 21 h.", "r²SCAN relaxation in a fixed cell for the elastic constants, with its SCF unconverged, 2 runs (26 atoms, 726 k-points, spin-polarised): 46 to 69 min each on 32 vCPUs (AMD EPYC).", "r²SCAN relaxation in a fixed cell for the elastic constants, unfinished (26 atoms, 726 k-points, spin-polarised): 8.6 h on 32 vCPUs (AMD EPYC).", "Together these used 1007 vCPU-hours."]}}